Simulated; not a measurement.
{"formula": "Sr3CoScO6", "space_group": "R-3c", "property": "phonon spectrum", "method": {"name": "harmonic phonons by finite displacements in r²SCAN+U", "program": "The DFT code for the forces and phonopy 4.13 for the interpolation, with our own scripts for the force constants and sums", "known_error": "In our tests of r²SCAN on insulators without moments, the highest optical frequency at Γ, without any longitudinal shift, was typically 1.3% from the measured one (91 crystals) and the entropy at 298 K 1.2% (62), with nine in ten within about 6 and 4%, but one soft polar mode was 30% too low."}, "notes": ["The force constants are from frozen waves at 4 distinct wavevectors, on a superlattice that is at least 13 Å across.", "The LO–TO splitting is from Born charges and ε∞ found by perturbation theory with r²SCAN+U.", "The optical frequencies at Γ are without the shift of the longitudinal modes.", "The sums over the modes are given whether or not the crystal survives to each temperature, and leave out anharmonicity and thermal expansion.", "An instability between the calculated wavevectors could be missed, as could a weak one to a uniform strain.", "The Debye temperature is that of a Debye spectrum with the same mean frequency, and can lie far from the usual one, which rests on the sound waves.", "The dispersion's lines are in the reciprocal axes of the conventional cell, and run from Γ up to the wave that doubles the primitive cell. A point with * is interpolated, which is least sure for the lowest branches, and can make a real mode imaginary. At ζ = 0 the longitudinal modes have their shift for that direction.", "Wavevectors q are in the reciprocal axes of the conventional cell.", "The remaining notes are on the crystal's structure and ground state.", "In a compound of low-spin Fe, Co or Ni without moments, the gap in r²SCAN+U can be too wide as well as too narrow."], "values": {"has_imaginary_modes": false, "highest_frequency_cm-1": 631, "optical_frequencies_at_gamma_cm-1": [121, 126, 126, 127, 129, 133, 133, 150, 150, 159, 167, 176, 176, 178, 178, 182, 204, 204, 207, 207, 225, 233, 238, 238, 279, 289, 290, 290, 301, 301, 304, 309, 349, 381, 381, 382, 382, 399, 399, 401, 401, 407, 407, 428, 428, 445, 453, 453, 465, 491, 494, 494, 503, 503, 505, 526, 529, 529, 540, 540, 578, 579, 614], "highest_longitudinal_frequency_at_gamma_cm-1": 631, "frequencies_at_zone_boundary_cm-1": {"q = (1/2, 0, 1/2)": [85, 85, 97, 97, 127, 127, 132, 132, 142, 142, 148, 148, 153, 153, 163, 163, 188, 188, 197, 197, 210, 210, 220, 220, 225, 225, 251, 251, 253, 253, 298, 298, 337, 337, 351, 351, 372, 372, 393, 393, 397, 397, 402, 402, 417, 417, 424, 424, 445, 445, 460, 460, 487, 487, 503, 503, 520, 520, 524, 524, 543, 543, 595, 595, 607, 607], "q = (0, 1/2, 1)": [102, 106, 110, 116, 118, 121, 124, 126, 135, 139, 148, 149, 149, 163, 168, 172, 174, 179, 201, 202, 204, 208, 213, 219, 220, 229, 246, 272, 289, 292, 292, 294, 299, 301, 316, 353, 374, 378, 380, 391, 392, 396, 403, 408, 413, 414, 415, 437, 438, 443, 454, 472, 482, 490, 496, 497, 520, 532, 535, 542, 552, 557, 570, 582, 616, 618], "q = (0, 0, 3/2)": [119, 119, 122, 122, 122, 122, 144, 144, 144, 144, 149, 149, 149, 149, 170, 170, 184, 184, 200, 200, 206, 206, 206, 206, 208, 208, 248, 248, 248, 248, 317, 317, 331, 331, 331, 331, 365, 365, 396, 396, 396, 396, 411, 411, 411, 411, 431, 431, 431, 431, 443, 443, 483, 483, 483, 483, 527, 527, 564, 564, 574, 574, 574, 574, 601, 601]}, "dispersion_cm-1": {"(ζ, 0, 0)": {"ζ = 0": [0, 0, 0, 121, 126, 126, 127, 129, 133, 133, 150, 150, 159, 167, 176, 177, 178, 178, 182, 203, 205, 207, 225, 233, 238, 238, 274, 279, 289, 290, 296, 301, 301, 304, 309, 349, 381, 381, 381, 382, 399, 399, 401, 402, 407, 407, 428, 428, 445, 453, 458, 465, 491, 494, 494, 503, 505, 521, 526, 529, 529, 540, 578, 579, 614, 631], "ζ = 3/4*": [95, 104, 107, 107, 117, 127, 133, 133, 140, 141, 146, 155, 155, 164, 165, 168, 175, 180, 181, 199, 204, 209, 210, 219, 230, 235, 241, 276, 283, 291, 293, 294, 299, 304, 317, 353, 374, 378, 379, 384, 398, 398, 404, 405, 412, 412, 426, 430, 439, 445, 449, 477, 480, 486, 494, 496, 517, 532, 534, 544, 550, 565, 574, 589, 607, 617], "ζ = 3/2": [102, 106, 110, 116, 118, 121, 124, 126, 135, 139, 148, 149, 149, 163, 168, 172, 174, 179, 201, 202, 204, 208, 213, 219, 220, 229, 246, 272, 289, 292, 292, 294, 299, 301, 316, 353, 374, 378, 380, 391, 392, 396, 403, 408, 413, 414, 415, 437, 438, 443, 454, 472, 482, 490, 496, 497, 520, 532, 535, 542, 552, 557, 570, 582, 616, 618]}, "(ζ, ζ, 0)": {"ζ = 0": [0, 0, 0, 121, 126, 126, 127, 129, 133, 133, 150, 150, 159, 167, 176, 177, 178, 178, 182, 203, 205, 207, 225, 233, 238, 238, 274, 279, 289, 290, 296, 301, 301, 304, 309, 349, 381, 381, 381, 382, 399, 399, 401, 402, 407, 407, 428, 428, 445, 453, 458, 465, 491, 494, 494, 503, 505, 521, 526, 529, 529, 540, 578, 579, 614, 631], "ζ = 1/3*": [74, 83, 113, 118, 121, 124, 125, 136, 137, 143, 143, 150, 154, 154, 161, 167, 176, 177, 186, 201, 206, 213, 216, 225, 232, 241, 248, 279, 288, 291, 294, 295, 300, 302, 306, 352, 373, 382, 382, 390, 391, 397, 402, 403, 412, 413, 419, 434, 443, 444, 451, 474, 485, 490, 495, 500, 515, 528, 533, 533, 552, 553, 571, 580, 617, 620], "ζ = 1/2": [102, 106, 110, 116, 118, 121, 124, 126, 135, 139, 148, 149, 149, 163, 168, 172, 174, 179, 201, 202, 204, 208, 213, 219, 220, 229, 246, 272, 289, 292, 292, 294, 299, 301, 316, 353, 374, 378, 380, 391, 392, 396, 403, 408, 413, 414, 415, 437, 438, 443, 454, 472, 482, 490, 496, 497, 520, 532, 535, 542, 552, 557, 570, 582, 616, 618]}, "(0, 0, ζ)": {"ζ = 0": [0, 0, 0, 121, 126, 126, 127, 129, 133, 133, 150, 150, 167, 168, 176, 176, 178, 178, 182, 203, 203, 207, 207, 225, 233, 238, 238, 279, 289, 290, 290, 301, 301, 304, 309, 381, 381, 381, 381, 399, 399, 401, 401, 407, 407, 416, 428, 428, 453, 453, 465, 490, 494, 494, 503, 503, 505, 526, 529, 529, 540, 540, 578, 579, 614, 617], "ζ = 3/4*": [82, 82, 114, 115, 115, 131, 131, 137, 137, 140, 141, 149, 156, 158, 168, 168, 184, 184, 197, 206, 206, 206, 206, 214, 219, 244, 244, 245, 260, 260, 294, 316, 316, 319, 344, 366, 366, 367, 388, 388, 398, 398, 404, 404, 410, 410, 430, 430, 443, 443, 443, 483, 483, 493, 500, 500, 515, 522, 522, 535, 547, 581, 582, 582, 606, 614], "ζ = 3/2": [119, 119, 122, 122, 122, 122, 144, 144, 144, 144, 149, 149, 149, 149, 170, 170, 184, 184, 200, 200, 206, 206, 206, 206, 208, 208, 248, 248, 248, 248, 317, 317, 331, 331, 331, 331, 365, 365, 396, 396, 396, 396, 411, 411, 411, 411, 431, 431, 431, 431, 443, 443, 483, 483, 483, 483, 527, 527, 564, 564, 574, 574, 574, 574, 601, 601]}}, "density_of_states": {"bin_width_cm-1": 40, "percent_of_modes": [0, 1, 5, 14, 8, 10, 5, 6, 4, 9, 10, 5, 8, 7, 4, 3]}, "mean_frequency_cm-1": 323, "mean_frequency_by_element_cm-1": {"Sr": 154, "Co": 328, "Sc": 310, "O": 409}, "debye_temperature_of_the_mean_frequency_K": 620, "widest_gap_cm-1": 0, "zero_point_energy_meV_per_atom": 60.1, "vibrational_free_energy_meV_per_atom": {"50 K": 60, "100 K": 59, "200 K": 50, "298 K": 33, "600 K": -56, "1000 K": -231}, "vibrational_entropy_J_per_K_mol_atoms": {"50 K": 0.9, "100 K": 4.4, "200 K": 12.8, "298 K": 20.1, "600 K": 35.5, "1000 K": 47.8}, "isochoric_heat_capacity_J_per_K_mol_atoms": {"50 K": 2.6, "100 K": 8.1, "200 K": 16.1, "298 K": 20.0, "600 K": 23.5, "1000 K": 24.4}, "isochoric_specific_heat_at_298_K_J_per_g_K": 0.475, "mean_on_site_force_constant_N_per_m": {"Sr": 136, "Co": 443, "Sc": 288, "O": 172}, "rms_displacement_along_one_axis_at_298_K_Å": {"Sr": 0.07, "Co": 0.055, "Sc": 0.06, "O": 0.075}, "rms_displacement_along_one_axis_at_0_K_Å": {"Sr": 0.037, "Co": 0.034, "Sc": 0.038, "O": 0.055}, "rms_displacement_by_axis_at_298_K_Å": {"Sr": {"c": 0.07, "perpendicular to c": 0.07}, "Co": {"c": 0.052, "perpendicular to c": 0.056}, "Sc": {"c": 0.058, "perpendicular to c": 0.061}, "O": {"c": 0.07, "perpendicular to c": 0.077}}}, "structure": {"cell": {"a": 9.62, "c": 10.743}, "sites": [["Sr", "18e", 0.3685, 0, 0.25], ["Co", "6b", 0, 0, 0], ["Sc", "6a", 0, 0, 0.25], ["O", "36f", 0.02, 0.1687, 0.3869]], "relaxed_in": "r²SCAN+U (U = 2.3 eV on Co)", "starting_structure": "a guess, made by putting other elements into another crystal's structure, and relaxing or resizing it with learned potentials"}, "ground_state": {"method": "r²SCAN+U", "program": "dft", "energy_above_hull_meV_per_atom": 0, "magnetic_order": "none"}, "notes_on_the_results": {"notes": ["The zone's boundary is listed only where a wave doubles the cell. The softest mode there has 67% of its kinetic energy on Sr and 16% on O, and moves the atoms mostly perpendicular to c. Sr moves furthest.", "The spectrum has no gap wider than 6 cm⁻¹."]}, "run_times": {"this_property": ["r²SCAN+U single point (22 atoms, 4×4×4 k-mesh): 16 s on 4 vCPUs (AMD EPYC).", "r²SCAN+U single point, 56 runs: from 15 s (22 atoms, 4×4×4 k-mesh) to 52 s (44 atoms, 32 k-points) on 16 vCPUs (AMD EPYC), summing to 27 min.", "r²SCAN+U DFPT permittivity and Born charges with their ground state (22 atoms, 54 k-points, further k-points of its own for the field's response): 31 s on 16 vCPUs (AMD EPYC).", "phonopy, phonon spectrum and thermal properties from given force constants (22 atoms): 6 s on 4 vCPUs (Intel Xeon).", "phonopy, phonon density of states from given force constants (22 atoms): 2 s on 4 vCPUs (Intel Xeon).", "phonopy, phonon dispersion from given force constants (22 atoms): 2 s on 4 vCPUs (Intel Xeon).", "Together these used 7.3 vCPU-hours."]}}